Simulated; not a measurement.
{"formula": "Ce2CuS4", "space_group": "P2_1/m", "property": "band gap", "method": {"name": "HSE06, without phonons or spin–orbit coupling", "program": "dft", "known_error": "In our tests HSE06 left no gap in two magnets that are measured to have one of about 1 eV or more."}, "notes": ["The calculation keeps the crystal's symmetry, so it could miss a gap that needs orbitals or charges to order, or atoms to pair.", "The remaining notes are on the crystal's structure and ground state.", "r²SCAN leaves the 4f electron of trivalent Ce at the Fermi level, which can make an insulator a metal. A partly filled 4f shell has several states in r²SCAN, and a calculation can end in one that is up to 0.1 eV per atom above the lowest.", "r²SCAN can give a metal moments that are too large, or that the real one lacks, and can choose the wrong order."], "structure": {"cell": {"a": 6.702, "b": 5.796, "c": 8.057, "beta": 107.41}, "sites": [["Ce", "2e", 0.2525, 0.25, 0.0624], ["Ce", "2e", 0.2696, 0.25, 0.5681], ["Cu", "2e", 0.7559, 0.25, 0.1895], ["S", "2e", 0.5693, 0.25, 0.3841], ["S", "2e", 0.5761, 0.25, 0.9015], ["S", "4f", 0.0126, 0.5123, 0.2573]], "relaxed_in": "r²SCAN", "starting_structure": "a calculated one from the Alexandria database"}, "values": {"band_gap_eV": 0.0}, "ground_state": {"method": "r²SCAN", "program": "dft", "energy_above_hull_meV_per_atom": 34, "band_gap_eV": 0.0, "magnetic_order": "ferrimagnetic", "kind_of_order_is_decided_in_this_method": false}, "notes_on_the_results": {"notes": ["Neither spin has a gap at the Fermi level in HSE06.", "The remaining notes are on the crystal's structure and ground state.", "Another structure of this formula, one built by analogy with a form of La₂CuS₄, in space group P2_1/c, lies 13 meV per atom below the crystal."]}, "run_times": {"this_property": ["HSE06 single point with band energies, 2 runs (14 atoms, 48 k-points, bands at 8 k-points, spin-polarised): 8.1 to 70 min each on 16 vCPUs.", "PBEsol+U single point, 2 runs (14 atoms, 12 k-points, spin-polarised): 49 to 95 s each on 4 vCPUs (Intel Xeon).", "PBEsol+U search for the lowest filling of the orbitals (14 atoms, 12 k-points, spin-polarised, light settings): 4.3 min on 4 vCPUs (Intel Xeon).", "Together these used 21 vCPU-hours."]}}